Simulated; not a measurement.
{"material": "amorphous Ti₉₀Si₁₀ oxide", "nominal_atomic_percent": {"O": 66.67, "Si": 3.33, "Ti": 30.0}, "how_its_cells_were_made": "The learned potential PET-MAD-S 1.6 cooled 6 melts of about 100 atoms (starting temperature 2800 to 3300 K) at 62 to 73 K/ps, with its pressure corrected to DFT's, to 45% of their starting temperature, and then to 300 K in a few ps. VASP, in r²SCAN+rVV10 without spin, then relaxed each glass's atoms and volume at 0 K. Springs kept the hot anions from pairing. So fast a quench leaves more disorder than a real glass has, and the composition may really crystallise or unmix.", "cells": 6, "density": {"method": "The volume that VASP's r²SCAN+rVV10 gave after the learned potential's quench.", "known_error": "It was 4% from the measured density (root mean square) in 45 oxide glasses and dense films.", "g_per_cm3": 3.74}, "thermal_conductivity": {"method": "Calculated by the harmonic theory of Allen and Feldman, in r²SCAN+rVV10 without spin, by our plane-wave PAW DFT code. That relaxed each cell's atoms again at its volume, to 0.003 eV/Å, and found its force constants by perturbation theory, at 500 eV and Γ. They were interpolated to 4×4×4 wavevectors, with the long-ranged forces of the Born charges. A mode's diffusivity sums its couplings to the others by the heat flux, and we gave that sum's delta function a Gaussian's standard deviation of 1.2 to 1.3 meV, which is four spacings of the lower half of the modes. The modes have Bose–Einstein statistics, and the structure is frozen at every temperature. Anharmonicity, the long free paths of sound waves, any electrons' heat and a film's interfaces are left out.", "known_error": "It usually reads low, and it failed its check on films. For about 55 bulk oxide glasses at room temperature, it gave a median 0.8 of the measured value, and 0.65 to 1.1 for eight in ten. About a quarter of those were measured as diffusivities, which we multiplied by our own heat capacities. For 19 oxide and nitride films the median was 0.8 too, but that range was 0.5 to 1.6, and it predicted the changes between one laboratory's films no better than assuming none. In–Zn and In–Ga–Zn oxides read 0.45 to 0.75, and no oxide of Hf or Zr could be checked. Other temperatures are nearly unchecked, and the cold values can be much lower still, as Si₃N₄'s was at 100 K.", "numerical_tests": "In tests on three to fourteen oxide cells each, other k-points, a higher cutoff or HSE06 moved the value at 300 K by under 2%. Twice the atoms moved Al₂O₃'s by 2%, and SiO₂'s by −1 ± 8%. VASP's force constants, with our own sum, agreed within 3% in two cells.", "cautions": ["Some of these results are doubtful; see the notes after them."], "at_300_k_w_per_m_k": 1.17, "its_standard_error_over_the_cells": 0.02, "by_cell_at_300_k_w_per_m_k": {"1": 1.22, "2": 1.15, "3": 1.16, "4": 1.19, "5": 1.17, "6": 1.1}, "thermal_diffusivity_at_300_k_mm2_per_s": 0.456, "by_temperature_w_per_m_k": {"100 K": 0.52, "150 K": 0.766, "200 K": 0.945, "250 K": 1.07, "300 K": 1.17, "400 K": 1.28, "500 K": 1.35, "600 K": 1.39}, "notes_on_the_results": {"cautions": ["In cell 2, some interpolated modes away from Γ are imaginary, and are left out."]}}, "minimum_thermal_conductivity": {"method": "Cahill and Pohl's formula, for comparison, with the speeds of sound from Voigt's averages of VASP's r²SCAN+rVV10 elastic constants. For those a learned potential proposed how the ions follow a strain.", "known_error": "For about 75 oxides and nitrides, the value at 300 K was a median 1.0 times the measured one, and 0.7 to 1.6 for eight in ten. Such cells' Young's moduli average about a fifth under the measured ones, so the speeds are probably a tenth low.", "longitudinal_and_transverse_speeds_km_per_s": [6.5, 3.53], "at_300_k_w_per_m_k": 1.2, "at_high_temperature_w_per_m_k": 1.5}, "thermodynamics": {"method": "Our harmonic sums over the same r²SCAN+rVV10 modes of our DFT code, at constant volume.", "known_error": "They weren't checked against measurements. They leave out anharmonicity, expansion, the glass transition and the configurational entropy.", "heat_capacity_j_per_g_k": {"100 K": 0.242, "150 K": 0.395, "200 K": 0.519, "250 K": 0.613, "300 K": 0.684, "400 K": 0.778, "500 K": 0.833, "600 K": 0.867}, "vibrational_entropy_at_300_k_j_per_k_and_mole_of_atoms": 16.7, "zero_point_energy_mev_per_atom": 77.8}, "vibrations": {"method": "Our sums over the same harmonic r²SCAN+rVV10 modes and Allen–Feldman diffusivities of our DFT code, with the cells pooled. A participation ratio is 1 where all atoms share a mode's energy equally.", "known_error": "They weren't checked against measurements. In four cells of various glasses, VASP's wavenumbers agreed within about 5 cm⁻¹ (root mean square). So small a cell describes the lowest band poorly, and overstates a localised mode's participation ratio.", "columns": ["per cent of the modes", "their mean diffusivity in mm²/s", "per cent of the conductivity at 300 K", "their mean participation ratio at Γ", "per cent of the infrared intensity at Γ, by the Born charges of every cell"], "by_wavenumber_per_cm": {"0 to 100": [4.6, 0.88, 12.4, 0.38, 0.8], "100 to 200": [15.2, 0.573, 25.6, 0.45, 4.5], "200 to 300": [17.6, 0.481, 23.2, 0.47, 12.5], "300 to 400": [15.4, 0.399, 15.1, 0.47, 17.6], "400 to 500": [14.1, 0.34, 10.2, 0.43, 20.8], "500 to 600": [11.6, 0.312, 6.5, 0.4, 17.7], "600 to 700": [7.8, 0.269, 3.1, 0.31, 11.3], "700 to 800": [4.8, 0.343, 1.9, 0.27, 4.7], "800 to 900": [4.7, 0.314, 1.3, 0.21, 4.9], "900 to 1000": [2.9, 0.23, 0.5, 0.11, 3.1], "1000 to 1100": [1.1, 0.136, 0.1, 0.06, 1.7], "1100 to 1200": [0.2, 0.097, 0.0, 0.03, 0.4], "1200 to 1300": [0.1, 0.018, 0.0, 0.02, 0.1]}}, "dielectric_response": {"method": "Perturbation theory in r²SCAN+rVV10 by our DFT code, on a shifted 2×2×2 mesh, with the ions' part from the harmonic modes at Γ. One soft mode can dominate that part in a cell, so these are medians over every cell.", "known_error": "These weren't themselves checked against measurements. In 356 oxide cells both constants were a median 2% above those of a method in VASP, whose static constant erred by about 25% against measured oxides. That one was 1.6 to 1.8 times too high for five of nine films with much La or Zr, and only 0.4 to 0.6 of the four highest measured constants, those of Nb₂O₅, SrTa₂O₆, LaLuO₃ and a bismuth borate.", "electronic_dielectric_constant": 5.18, "static_dielectric_constant": 26.3, "mean_born_charges_e": {"O": -2.57, "Si": 4.05, "Ti": 5.26}}, "run_times": ["r²SCAN+rVV10 relaxation, perturbation theory with a field and Allen–Feldman sums in our DFT code, 6 runs (99 to 102 atoms): 436 to 572 s each on 16 vCPUs (AMD EPYC)."]}